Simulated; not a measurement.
{"formula": "Ca4Ta6O19", "space_group": "I23", "property": "Bader charges", "method": {"name": "r²SCAN, with Bader's analysis of the density", "program": "our DFT code", "known_error": "In our tests on over 100 crystals, our DFT code's and VASP's mean charges of an element differed by 0.01 e in the median, and by about 0.3 e at most, in perchlorates, where our DFT code's match a calculation with all the electrons."}, "notes": ["Sites are numbered by element in the order of the structure's list, and are given only where an element's atoms differ by 0.05 e or more.", "A Bader charge is not an oxidation state: in a salt it's usually smaller, and in an alloy it also counts how the atoms share the space.", "Our own script averages the atoms' charges, and gives any maximum of the density on a bond between two like atoms of a non-metal or metalloid to those atoms.", "The values leave out spin–orbit coupling.", "The remaining notes are on the crystal's structure and ground state.", "In a wide-gap oxide of Ti, V, Nb, Ta, Mo or W, the gap in r²SCAN is typically 0 to 15% below the measured edge of absorption, by our tests."], "values": {"mean_charges_e": {"Ca": 1.66, "Ta": 3.03, "O": -1.31}, "charges_of_unlike_sites_e": {"O1": -1.49, "O2": -1.3, "O3": -1.29}, "mean_basin_volumes_Å3": {"Ca": 13.4, "Ta": 8.8, "O": 15.0}}, "structure": {"cell": {"a": 9.258}, "sites": [["Ca", "8c", 0.1408, 0.1408, 0.1408], ["Ta", "12e", 0.167, 0.5, 0], ["O", "2a", 0, 0, 0], ["O", "12d", 0.3621, 0, 0], ["O", "24f", 0.0239, 0.2866, 0.3278]], "relaxed_in": "r²SCAN", "starting_structure": "a calculated one from the Alexandria database"}, "ground_state": {"method": "r²SCAN", "program": "our DFT code", "energy_above_hull_meV_per_atom": 117, "magnetic_order": "none"}, "run_times": {"this_property": ["Our DFT code, r²SCAN single point with Bader charges (29 atoms, 5×5×5 k-mesh): 42 s on 4 vCPUs (AMD EPYC)."]}}